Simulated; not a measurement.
{"material": "amorphous Zn₀.₆Si₀.₄O₁.₄ on 4H-SiC", "family": "amorphous insulators on GaN and silicon carbide", "design": {"channel": "4H-SiC", "host": "Zn", "guest": "Si", "share": 0.4, "nitrogen": 0}, "what": "one cell of amorphous Zn₀.₆Si₀.₄O₁.₄", "formula": "Zn32O74Si21", "method": "Quenched from the melt with the learned potential PET-MAD, which also gave the vibrations, and relaxed with its cell in r²SCAN (our DFT code). The gap with vibrations is from one snapshot, so its difference from the gap at rest is noisy. A gap is at Γ. It passes over one filled level for every 20 anions, and up to as many empty ones that are spread over fewer than ten atoms. The optical permittivity is from r²SCAN in VASP.", "check_against_measurements": {"summary": "Barriers for holes were compared with 18 photoemission values from three groups, mostly of simple oxides on GaN. A change of insulator within one group's values was 0.63 eV off, against 1.03 eV for predicting no change, but among the metal oxides alone it was hardly better than predicting no change. Barriers for electrons failed the same check (1.6 eV off, no better than no change), and oxynitrides, the interface's own dipole and the other properties are unchecked.", "properties": {"barrier for holes": {"bar": "missed, with an error in a change of 0.63 eV, where 0.5 was allowed and predicting no change gives 1.03", "least_change_taken_as_resolved": "0.65 eV"}}, "failed": {"barrier for electrons": "an error in a change of 1.63 eV, against a bar of 0.50 and 1.60 for predicting no change"}}, "known_limit": "Against 12 measured cases on GaN and SiC, ten of this method's conduction edges were within about 0.8 eV, as often high as low. MgO's was about 3 eV too low, and that of an oxide of Al and Ti 1.5 eV too high. So a change in the barrier for electrons between insulators was no better than predicting none.", "caveats": ["By our own rule, a cell is partly crystallised if its cations' strongest Bragg peak is over half a perfect crystal's. Glassy ones have 0.15 to 0.4 of it, and some lie between.", "The hybrid's gaps of these glasses can miss those of real films by about 2 eV either way. Silica's is 9.9 eV against a measured 8.9 (Afanas'ev and Stesmans, 2000), and MgO's barriers on GaN are 2.3 eV for holes and 0.1 for electrons, against a measured 1.2 and 2.8 (Supardan and colleagues, 2019)."], "quench_ps": 15.6, "partly_crystallised": false, "density_g_cm3": 3.694, "optical_permittivity_zz": 2.756, "gap_ev": {"r2scan": 2.938, "hse06": 4.246, "dielectric_dependent_pbe0": 6.148, "dielectric_dependent_pbe0_with_vibrations": 5.828}, "cations": {"Si": {"anions_around": 4.0, "median_bond_angstrom": 1.628}, "Zn": {"anions_around": 4.0, "median_bond_angstrom": 1.973}}, "largest_force_left_ev_angstrom": 0.037, "structure_from_learned_potential": {"lattice_angstrom": [[12.052, 0.0, 0.0], [0.0, 12.052, 0.0], [0.0, 0.0, 12.052]], "sites_fractional": [["Zn", 0.6004, 0.3614, 0.456], ["O", 0.3303, 0.8307, 0.6347], ["O", 0.1934, 0.4437, 0.817], ["O", 0.8291, 0.2658, 0.0659], ["O", 0.887, 0.0767, 0.4541], ["O", 0.8481, 0.8306, 0.3896], ["O", 0.9227, 0.8919, 0.7881], ["Zn", 0.0794, 0.1521, 0.2723], ["O", 0.5013, 0.964, 0.0011], ["Zn", 0.213, 0.2924, 0.1073], ["O", 0.7712, 0.4714, 0.8374], ["O", 0.0247, 0.9025, 0.5886], ["O", 0.3103, 0.6333, 0.7778], ["O", 0.4266, 0.2192, 0.9428], ["Zn", 0.0999, 0.531, 0.0657], ["O", 0.5128, 0.7549, 0.074], ["Zn", 0.0202, 0.0678, 0.5414], ["Si", 0.3376, 0.1887, 0.8447], ["Zn", 0.5712, 0.9314, 0.3386], ["Zn", 0.4518, 0.3846, 0.6999], ["O", 0.8356, 0.1181, 0.9], ["Zn", 0.4735, 0.4248, 0.2457], ["Zn", 0.5924, 0.6103, 0.0667], ["Si", 0.6052, 0.8063, 0.7674], ["Zn", 0.9664, 0.794, 0.4965], ["Zn", 0.6055, 0.0159, 0.0985], ["Si", 0.1292, 0.3408, 0.8793], ["O", 0.2187, 0.6023, 0.1596], ["O", 0.58, 0.0566, 0.2474], ["Si", 0.4204, 0.5345, 0.4868], ["Si", 0.8904, 0.5944, 0.6102], ["Si", 0.4609, 0.8405, 0.9843], ["Zn", 0.5924, 0.2114, 0.2409], ["O", 0.5732, 0.2867, 0.6156], ["Zn", 0.35, 0.2486, 0.2964], ["Zn", 0.0962, 0.5573, 0.5378], ["Si", 0.8464, 0.3008, 0.195], ["O", 0.7377, 0.271, 0.268], ["O", 0.7257, 0.7959, 0.8262], ["O", 0.0119, 0.3126, 0.8215], ["Zn", 0.4324, 0.1991, 0.5862], ["O", 0.7766, 0.5325, 0.5893], ["Si", 0.5976, 0.0054, 0.6017], ["O", 0.7505, 0.5727, 0.0846], ["Zn", 0.3553, 0.5286, 0.0991], ["O", 0.5542, 0.5148, 0.4869], ["Si", 0.7898, 0.7708, 0.2809], ["O", 0.3705, 0.4947, 0.3703], ["O", 0.6365, 0.9433, 0.4876], ["O", 0.2516, 0.8135, 0.422], ["Zn", 0.809, 0.5871, 0.9376], ["Si", 0.2415, 0.1037, 0.4704], ["O", 0.6036, 0.9238, 0.7065], ["Si", 0.2559, 0.5518, 0.8715], ["Si", 0.1379, 0.9455, 0.1348], ["O", 0.2296, 0.0627, 0.5939], ["O", 0.5635, 0.4853, 0.7367], ["O", 0.7999, 0.2706, 0.7031], ["O", 0.8722, 0.4323, 0.207], ["Zn", 0.2384, 0.9588, 0.9121], ["O", 0.1461, 0.4615, 0.4232], ["O", 0.8727, 0.7045, 0.6911], ["Si", 0.5425, 0.2656, 0.9944], ["Zn", 0.7874, 0.9641, 0.4544], ["O", 0.3302, 0.0564, 0.821], ["O", 0.117, 0.377, 0.0125], ["O", 0.9427, 0.2337, 0.261], ["O", 0.688, 0.1032, 0.6223], ["Zn", 0.954, 0.7564, 0.0621], ["Si", 0.2902, 0.7495, 0.5353], ["Zn", 0.222, 0.7316, 0.0555], ["O", 0.9627, 0.5999, 0.1102], ["O", 0.1167, 0.1286, 0.4278], ["O", 0.5728, 0.7033, 0.69], ["O", 0.0375, 0.0049, 0.2062], ["Zn", 0.5077, 0.7282, 0.2359], ["O", 0.0156, 0.0728, 0.708], ["O", 0.4943, 0.5708, 0.1861], ["Si", 0.8568, 0.7775, 0.803], ["O", 0.0926, 0.8277, 0.082], ["Zn", 0.2555, 0.3733, 0.4866], ["O", 0.3723, 0.2526, 0.7306], ["O", 0.1419, 0.892, 0.784], ["Zn", 0.8325, 0.207, 0.39], ["O", 0.3107, 0.3953, 0.189], ["O", 0.9562, 0.6407, 0.5008], ["O", 0.9806, 0.5076, 0.6619], ["Zn", 0.4697, 0.6308, 0.811], ["O", 0.4716, 0.0479, 0.5923], ["Zn", 0.8907, 0.9796, 0.1647], ["O", 0.4325, 0.8517, 0.309], ["O", 0.3141, 0.2239, 0.4695], ["Si", 0.6361, 0.4684, 0.8501], ["O", 0.3251, 0.8267, 0.9745], ["O", 0.8203, 0.6384, 0.2791], ["Zn", 0.226, 0.5092, 0.2922], ["O", 0.3652, 0.5169, 0.9429], ["O", 0.6568, 0.7934, 0.2843], ["O", 0.3649, 0.4506, 0.5802], ["O", 0.4986, 0.2976, 0.345], ["O", 0.2351, 0.9031, 0.2213], ["O", 0.2258, 0.1902, 0.222], ["O", 0.7722, 0.0515, 0.0996], ["O", 0.3134, 0.0226, 0.3877], ["O", 0.3914, 0.6639, 0.5077], ["Si", 0.8505, 0.5592, 0.1744], ["Si", 0.7039, 0.2378, 0.6157], ["O", 0.6383, 0.1681, 0.9964], ["Zn", 0.3391, 0.9839, 0.6746], ["Si", 0.7757, 0.1535, 0.0088], ["O", 0.5291, 0.3081, 0.1199], ["Si", 0.0305, 0.9388, 0.7206], ["O", 0.7373, 0.2833, 0.4924], ["O", 0.5056, 0.7965, 0.8602], ["O", 0.1794, 0.025, 0.0386], ["Zn", 0.8905, 0.4005, 0.7406], ["O", 0.9003, 0.7125, 0.9133], ["O", 0.1635, 0.6216, 0.9414], ["Zn", 0.9221, 0.1748, 0.7879], ["O", 0.1816, 0.6862, 0.586], ["Zn", 0.2172, 0.758, 0.7381], ["Si", 0.3085, 0.8984, 0.3329], ["O", 0.6023, 0.5833, 0.9124], ["O", 0.8485, 0.8243, 0.1694], ["Zn", 0.6341, 0.5824, 0.6111], ["O", 0.2165, 0.2362, 0.8868], ["O", 0.5911, 0.3587, 0.91]]}, "structure_after_r2scan": {"lattice_angstrom": [[11.645, 0.084, -0.291], [0.084, 12.177, -0.175], [-0.291, -0.175, 12.266]], "sites_fractional": [["Zn", 0.599, 0.3591, 0.4599], ["O", 0.321, 0.8279, 0.6217], ["O", 0.1991, 0.4391, 0.8204], ["O", 0.8215, 0.2709, 0.0817], ["O", 0.8877, 0.086, 0.4772], ["O", 0.8735, 0.832, 0.392], ["O", 0.9204, 0.8902, 0.8015], ["Zn", 0.0861, 0.1592, 0.264], ["O", 0.5014, 0.9595, 0.0075], ["Zn", 0.2237, 0.2955, 0.1035], ["O", 0.7721, 0.4615, 0.8487], ["O", 0.992, 0.9027, 0.5961], ["O", 0.2902, 0.6311, 0.7641], ["O", 0.4225, 0.2194, 0.9388], ["Zn", 0.1083, 0.5301, 0.0596], ["O", 0.5087, 0.7507, 0.0741], ["Zn", 0.0331, 0.0726, 0.554], ["Si", 0.3338, 0.1865, 0.8365], ["Zn", 0.587, 0.9349, 0.3449], ["Zn", 0.436, 0.3846, 0.6938], ["O", 0.8564, 0.1209, 0.9227], ["Zn", 0.4671, 0.4164, 0.2377], ["Zn", 0.5948, 0.6064, 0.0716], ["Si", 0.5958, 0.8011, 0.7658], ["Zn", 0.9944, 0.7752, 0.5024], ["Zn", 0.6047, 0.0173, 0.1077], ["Si", 0.1279, 0.3416, 0.8759], ["O", 0.2238, 0.6203, 0.1537], ["O", 0.579, 0.0592, 0.255], ["Si", 0.4136, 0.5309, 0.484], ["Si", 0.8956, 0.5893, 0.6227], ["Si", 0.4595, 0.8377, 0.9848], ["Zn", 0.6053, 0.2109, 0.2445], ["O", 0.5674, 0.2859, 0.6159], ["Zn", 0.3681, 0.213, 0.3044], ["Zn", 0.0814, 0.5453, 0.5173], ["Si", 0.8475, 0.3103, 0.2076], ["O", 0.7384, 0.2951, 0.2823], ["O", 0.7235, 0.7901, 0.8201], ["O", 0.0048, 0.319, 0.8162], ["Zn", 0.4351, 0.1907, 0.5918], ["O", 0.7801, 0.5193, 0.6252], ["Si", 0.5966, 0.9963, 0.6023], ["O", 0.7572, 0.5692, 0.0893], ["Zn", 0.3616, 0.5473, 0.0914], ["O", 0.5524, 0.5116, 0.496], ["Si", 0.8048, 0.7741, 0.2865], ["O", 0.3695, 0.4813, 0.3664], ["O", 0.6516, 0.9367, 0.496], ["O", 0.2488, 0.8246, 0.4069], ["Zn", 0.8044, 0.588, 0.9421], ["Si", 0.237, 0.1056, 0.463], ["O", 0.5906, 0.9148, 0.7031], ["Si", 0.2472, 0.5584, 0.8638], ["Si", 0.1433, 0.9542, 0.1222], ["O", 0.215, 0.055, 0.5788], ["O", 0.553, 0.4789, 0.7476], ["O", 0.7965, 0.2664, 0.7105], ["O", 0.8889, 0.4368, 0.2149], ["Zn", 0.2385, 0.9631, 0.9037], ["O", 0.1418, 0.4653, 0.3996], ["O", 0.8889, 0.697, 0.7065], ["Si", 0.5416, 0.2652, 0.996], ["Zn", 0.8165, 0.9529, 0.4805], ["O", 0.3295, 0.0548, 0.8103], ["O", 0.1195, 0.3765, 0.0068], ["O", 0.9429, 0.2349, 0.2717], ["O", 0.68, 0.0987, 0.6354], ["Zn", 0.9557, 0.7548, 0.0714], ["Si", 0.278, 0.7539, 0.516], ["Zn", 0.2175, 0.7372, 0.0445], ["O", 0.9749, 0.6015, 0.1175], ["O", 0.1103, 0.1376, 0.4188], ["O", 0.5571, 0.6948, 0.6936], ["O", 0.0457, 0.0153, 0.1952], ["Zn", 0.515, 0.7297, 0.2361], ["O", 0.0102, 0.0718, 0.7195], ["O", 0.5025, 0.5698, 0.1911], ["Si", 0.8603, 0.7734, 0.812], ["O", 0.0896, 0.8398, 0.0686], ["Zn", 0.2548, 0.3701, 0.4587], ["O", 0.3686, 0.2485, 0.7272], ["O", 0.142, 0.8919, 0.7745], ["Zn", 0.8415, 0.2088, 0.3981], ["O", 0.3093, 0.4163, 0.1648], ["O", 0.932, 0.6324, 0.5057], ["O", 0.998, 0.5025, 0.6566], ["Zn", 0.4621, 0.6291, 0.8185], ["O", 0.4649, 0.0378, 0.5807], ["Zn", 0.8928, 0.9787, 0.1675], ["O", 0.442, 0.8545, 0.3125], ["O", 0.3152, 0.2205, 0.4724], ["Si", 0.6335, 0.4652, 0.8598], ["O", 0.3197, 0.8275, 0.9659], ["O", 0.8359, 0.643, 0.2808], ["Zn", 0.2273, 0.5177, 0.2764], ["O", 0.3696, 0.5456, 0.9349], ["O", 0.667, 0.7965, 0.2889], ["O", 0.3531, 0.4531, 0.5724], ["O", 0.5014, 0.2932, 0.3427], ["O", 0.2464, 0.9091, 0.2074], ["O", 0.2352, 0.198, 0.218], ["O", 0.77, 0.0596, 0.1092], ["O", 0.3136, 0.0288, 0.3796], ["O", 0.3742, 0.6591, 0.4934], ["Si", 0.8632, 0.5606, 0.1791], ["Si", 0.6998, 0.2299, 0.6196], ["O", 0.6399, 0.1692, 0.9867], ["Zn", 0.3326, 0.9806, 0.6664], ["Si", 0.7792, 0.1567, 0.0184], ["O", 0.5285, 0.2978, 0.1227], ["Si", 0.0172, 0.9392, 0.7253], ["O", 0.7337, 0.2705, 0.4998], ["O", 0.5024, 0.7963, 0.8616], ["O", 0.1852, 0.031, 0.0303], ["Zn", 0.8822, 0.4044, 0.7336], ["O", 0.8979, 0.7116, 0.9238], ["O", 0.152, 0.6213, 0.9354], ["Zn", 0.9174, 0.178, 0.7996], ["O", 0.155, 0.7015, 0.549], ["Zn", 0.2118, 0.76, 0.7217], ["Si", 0.3136, 0.9034, 0.3244], ["O", 0.6104, 0.586, 0.9174], ["O", 0.8538, 0.827, 0.1756], ["Zn", 0.629, 0.5699, 0.6298], ["O", 0.2088, 0.2311, 0.8743], ["O", 0.5834, 0.3673, 0.9268]]}, "run_times": ["r²SCAN and HSE06 on the channel's crystal in our DFT code (8 atoms): 8 s on 16 vCPUs (Intel Xeon).", "melt, quench and vibrations of the glass with PET-MAD, 6 runs (127 atoms): 2,845 to 3,026 s each on 4 vCPUs (AMD EPYC).", "r²SCAN relaxation of the glass in our DFT code, 6 runs (127 atoms): 466 to 552 s each on 16 vCPUs (AMD EPYC, Intel Xeon).", "levels of the glass in our DFT code, once with HSE06 and twice with dielectric-dependent PBE0, 6 runs (127 atoms): 373 to 699 s each on 16 vCPUs (AMD EPYC).", "melt and quench of the insulator on the channel with PET-MAD, 10 runs (300 atoms): 920 to 1,855 s each on 16 vCPUs (AMD EPYC, Intel Xeon).", "r²SCAN relaxation of the stack in our DFT code, 10 runs (396 atoms): 322 to 882 s each on 16 vCPUs (Intel Xeon)."]}